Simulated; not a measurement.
{"formula": "YFeO3", "space_group": "Pnma", "property": "a calculation that gave no result", "of": "the optical frequencies, with the atoms that move in each", "method": {"name": "lattice dynamics at Γ, starting from the crystal as relaxed in rVV10", "program": "VASP 6.6.1", "in_general": "The harmonic frequencies at the zone centre of the primitive cell are calculated in the ground state's own method and magnetic order, for a metal or an insulator. They leave out the longitudinal shift, anharmonicity and the rest of the zone, so they can't show that a crystal is stable. Against 15 or more crystals' measurements, r²SCAN's and HSE06's highest frequency was typically 2 or 3% off, more if soft. Our DFT code gives the force constants, or VASP the forces on displaced atoms, from which our own scripts take them. The scripts impose the crystal's symmetry and the acoustic sum rule, and find the modes."}, "notes": ["Its times may leave out other runs that it had begun."], "structure": {"cell": {"a": 5.685, "b": 7.65, "c": 5.308}, "sites": [["Y", "4c", 0.0723, 0.25, 0.481], ["Fe", "4a", 0, 0, 0], ["O", "4c", 0.4586, 0.25, 0.6141], ["O", "8d", 0.1931, 0.558, 0.6914]], "relaxed_in": "rVV10", "starting_structure": "a measured one from the Crystallography Open Database"}, "notes_on_the_results": {"notes": ["It was stopped before it finished."]}, "run_times": {"this_calculation": ["VASP, rVV10 forces in one displaced cell for Γ phonons, unfinished (20 atoms, 180 k-points, spin-polarised): 4.0 h on 16 vCPUs (Intel Xeon)."]}}